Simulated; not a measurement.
{"formula": "Ba4O3", "space_group": "P-43m", "property": "Seebeck coefficient against doping and temperature", "of": {"carriers": "holes"}, "method": {"name": "Boltzmann equation at a constant relaxation time, on HSE06's bands with spin–orbit coupling, as our own script fitted them to its levels and r²SCAN's", "program": "The DFT code and BoltzTraP2 26.3.1", "known_error": "In our tests on 16 doped crystals with gaps under 1 eV in r²SCAN, it missed 66 measured coefficients by 20 μV/K in the median, and nine in ten by under 70."}, "notes": ["BoltzTraP2 interpolated the bands from 151 k-points that symmetry leaves distinct, and misses further points near the edges by about 1 meV.", "The undoped values hang on the gap, and the coefficient above all on the assumption that electrons and holes have the same relaxation time. At 300 K they hold only for a perfect crystal, since a real one's defects can outnumber so few carriers.", "Each mass is that of one parabolic band with as many holes and the same conductivity or Seebeck coefficient. Those are of the holes alone, and count the undoped crystal's own among them.", "While one sign of carrier conducts, the coefficient depends on how the relaxation time changes with energy, and not on its length. The second set of values has scattering in proportion to the density of states, which in doped crystals missed measurements by more, nearly always falling short, and sometimes had the wrong sign.", "Doping only moves the Fermi level in the static crystal's bands, which is crude at 10²¹ per cm³. Phonon drag and polarons are left out, and whether the crystal can be so doped or so heated isn't calculated."], "caution": "Some of these results are doubtful; see the notes after them.", "structure": {"cell": {"a": 6.029}, "sites": [["Ba", "4e", 0.2673, 0.2673, 0.2673], ["O", "3c", 0, 0.5, 0.5]], "relaxed_in": "r²SCAN+rVV10", "starting_structure": "a calculated one from the Alexandria database"}, "values": {"net_doping_per_cm3": [1e+18, 1e+19, 1e+20, 1e+21], "seebeck_coefficient_microvolt_per_K": {"300 K": [537, 340, 159, 61], "600 K": [8, 383, 252, 103], "900 K": [-55, 43, 275, 129]}, "seebeck_coefficient_with_scattering_by_density_of_states_microvolt_per_K": {"300 K": [483, 288, 111, 13], "600 K": [37, 327, 184, 48], "900 K": [-49, 32, 210, 84]}, "conductivity_over_relaxation_time_1e18_per_ohm_m_s": {"300 K": [0.05, 0.49, 4.8, 40], "600 K": [0.21, 0.49, 4.4, 38], "900 K": [1.6, 1.6, 4.2, 35]}, "undoped_seebeck_coefficient_microvolt_per_K": {"300 K": -236, "600 K": -118, "900 K": -66}, "undoped_seebeck_coefficient_with_scattering_by_density_of_states_microvolt_per_K": {"300 K": -96, "600 K": -76, "900 K": -59}, "undoped_conductivity_over_relaxation_time_1e18_per_ohm_m_s": {"300 K": 0.0011, "600 K": 0.22, "900 K": 1.6}, "undoped_carriers_of_each_sign_per_cm3": {"300 K": 8000000000000000.0, "600 K": 1.9e+18, "900 K": 1.6e+19}, "fermi_level_below_the_valence_band_top_eV": {"300 K": [-0.1, -0.04, 0.04, 0.21], "600 K": [-0.21, -0.13, 0.0, 0.19], "900 K": [-0.22, -0.2, -0.07, 0.17]}, "conductivity_mass_in_electron_masses": {"300 K": [0.57, 0.57, 0.59, 0.7], "600 K": [0.63, 0.63, 0.64, 0.74], "900 K": [0.7, 0.7, 0.71, 0.81]}, "seebeck_mass_in_electron_masses": {"300 K": [1.4, 1.4, 1.4, 2.1], "600 K": [1.6, 1.6, 1.6, 1.9], "900 K": [1.6, 1.6, 1.7, 1.7]}, "highest_power_factor_over_relaxation_time_1e10_W_per_m_K2_s": {"300 K": 15, "600 K": 41, "900 K": 61}, "doping_at_that_power_factor_per_cm3": {"300 K": 1e+21, "600 K": 7e+20, "900 K": 7e+20}, "seebeck_coefficient_at_that_power_factor_microvolt_per_K": {"300 K": 61, "600 K": 124, "900 K": 159}, "with_a_coefficient_of_at_least_100_microvolt_per_K": {"highest_power_factor_over_relaxation_time_1e10_W_per_m_K2_s": {"300 K": 13}, "doping_at_that_power_factor_per_cm3": {"300 K": 2e+20}, "seebeck_coefficient_at_that_power_factor_microvolt_per_K": {"300 K": 116}}, "gap_of_these_bands_eV": 0.46}, "ground_state": {"method": "r²SCAN+rVV10", "program": "dft", "energy_above_hull_meV_per_atom": 123, "magnetic_order": "none"}, "notes_on_the_results": {"notes": ["The bands are r²SCAN's, corrected by a fit to HSE06's own levels at 51 k-points. Near the edges the fit misses a point that is left out of it by about 2 meV, on average.", "The bands have a gap of 0.46 eV, against a gap of 0.33 eV in r²SCAN with spin–orbit coupling.", "Within 0.3 eV of their top, the valence bands have maxima at M (3 valleys). Valleys with a barrier of under 15 meV between them count as one.", "The undoped crystal's own electrons and holes change the coefficient by 10 μV/K or more up to 10¹⁹ per cm³ at 600 K and up to 10²⁰ at 900 K, and the second set's often at heavier doping and lower temperature too. Those values, of which some even have their sign reversed, hang on the gap, and on giving electrons and holes the same relaxation time.", "The highest power factor is sought among the dopings of 10¹⁷ to 10²¹ per cm³ that give the coefficient the carriers' own sign, and leave the Fermi level within 0.5 eV of the gap. At 300 K it is still rising at one of those limits. At 300 K its coefficient is under 100 μV/K in size, so the carriers' own conduction of heat would leave a poor thermoelectric.", "The remaining notes are on the crystal's structure and ground state.", "Another structure of this formula, one from Alexandria in space group R-3m, lies 79 meV per atom below the crystal.", "In r²SCAN+rVV10, a gap as narrow as this crystal's is often half the real one, or less."]}, "run_times": {"this_property": ["r²SCAN single point, 2 runs (7 atoms): 7 s (54 k-points) and 9 s (256 k-points) on 4 vCPUs (AMD EPYC).", "r²SCAN single point with band energies, 3 runs (7 atoms, 5×5×5 k-mesh): from 8 s (bands at 10 k-points) to 16 s (bands at 28 k-points) on 4 vCPUs (AMD EPYC), summing to 38 s.", "r²SCAN+SOC single point with band energies, 4 runs (7 atoms, 5×5×5 k-mesh): from 8 s (bands at 19 k-points) to 16 s (bands at 47 k-points) on 16 vCPUs (AMD EPYC), summing to 53 s.", "r²SCAN+SOC single point with band energies, 3 runs (7 atoms, 5×5×5 k-mesh, bands at 6 k-points): 14 to 17 s each on 4 vCPUs (AMD EPYC), summing to 46 s.", "Gaussian-process model of a hybrid's correction to the bands, 3 runs: 1 to 2 s each on 4 vCPUs (Intel Xeon), summing to 4 s.", "HSE06+SOC single point with band energies, 2 runs (7 atoms, 32 k-points, light settings): 96 s (bands at 20 k-points) and 1.8 min (bands at 25 k-points) on 16 vCPUs (AMD EPYC).", "BoltzTraP2, band interpolation and Boltzmann transport (7 atoms, 14 bands, 151 irreducible k-points): 8 s on 4 vCPUs (Intel Xeon).", "BoltzTraP2, band interpolation and search for valleys (7 atoms, 14 bands, 151 irreducible k-points): 5 s on 4 vCPUs (Intel Xeon).", "Together these used 76 vCPU-minutes."]}}